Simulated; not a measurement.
{"formula": "Bi2OF4", "space_group": "C2/c", "property": "Bader charges", "method": {"name": "r²SCAN, with Bader's analysis of the density", "program": "our DFT code", "known_error": "In our tests on over 100 crystals, our DFT code's and VASP's mean charges of an element differed by 0.01 e in the median, and by about 0.3 e at most, in perchlorates, where our DFT code's match a calculation with all the electrons."}, "notes": ["A Bader charge is not an oxidation state: in a salt it's usually smaller, and in an alloy it also counts how the atoms share the space.", "Our own script averages the atoms' charges, and gives any maximum of the density on a bond between two like atoms of a non-metal or metalloid to those atoms.", "The values leave out spin–orbit coupling.", "The remaining notes are on the crystal's structure and ground state.", "With spin–orbit coupling a gap in r²SCAN is usually too narrow, so it needn't be nearer the real one than the gap without."], "caution": "The crystal's structure or ground state is in some doubt; see the notes after the results.", "values": {"mean_charges_e": {"Bi": 2.18, "O": -1.23, "F": -0.78}, "mean_basin_volumes_Å3": {"Bi": 17.0, "O": 11.7, "F": 13.2}}, "structure": {"cell": {"a": 13.236, "b": 5.98, "c": 5.488, "beta": 115.07}, "sites": [["Bi", "8f", 0.1086, 0.2186, 0.1437], ["O", "4e", 0, 0.9817, 0.25], ["F", "8f", 0.0765, 0.3597, 0.5109], ["F", "8f", 0.2246, -0.013, 1.0075]], "relaxed_in": "r²SCAN", "starting_structure": "a calculated one from the Materials Project"}, "ground_state": {"method": "r²SCAN", "program": "our DFT code", "energy_above_hull_meV_per_atom": 0, "magnetic_order": "none"}, "notes_on_the_results": {"notes": ["The remaining notes are on the crystal's structure and ground state.", "The crystal's relaxation moved far from the starting structure.", "Without spin–orbit coupling, a wide gap in r²SCAN of an oxide of Bi is typically within about 10% of the measured edge of absorption."]}, "run_times": {"this_property": ["Our DFT code, r²SCAN single point with Bader charges (14 atoms, 200 k-points): 24 s on 4 vCPUs (AMD EPYC)."]}}